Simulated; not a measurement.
{"formula": "Ra2Mg3H10", "space_group": "C2/m", "property": "electric field gradients and quadrupole couplings", "method": {"name": "r²SCAN", "program": "dft", "known_error": "In our tests on 74 crystals, 83 quadrupole couplings of various elements lay typically 10% from the measured ones, and within 25% four times in five, though small ones can be far off."}, "notes": ["The gradients are for atoms at rest. Vzz is the tensor's principal value of largest size. A coupling is the size of eQVzz/h, for the isotope's tabulated quadrupole moment Q (Stone, IAEA, INDC(NDS)-0833, 2021). A site's number counts its element's sites in the structure's order.", "We haven't compared a gradient at Ra1 and Ra2 with measurement, so the known error doesn't cover it.", "Our tests had no ²H.", "The values leave out spin–orbit coupling.", "The remaining notes are on the crystal's structure and ground state.", "Nearly all the compounds of Ra from which the hull is built are copies of like elements' compounds, so a missing competing phase is likelier than usual.", "The gap in r²SCAN is typically 20 to 30% too narrow, by our tests."], "caution": "Some of these results are doubtful; see the notes after them.", "values": {"sites": {"Ra1": {"Vzz_1e21_V_per_m2": -10.4, "asymmetry": 0.85}, "Ra2": {"Vzz_1e21_V_per_m2": 7.71, "asymmetry": 0.58}, "Mg1": {"Vzz_1e21_V_per_m2": 0.67, "asymmetry": 0.09, "Vzz_axis": "at 86° to the line to its nearest atom, an H", "isotope": "25Mg", "quadrupole_coupling_size_MHz": 3.24, "highest_NQR_line_MHz": 0.969}, "Mg2": {"Vzz_1e21_V_per_m2": -1.03, "asymmetry": 0.8, "Vzz_axis": "towards a neighbouring H", "isotope": "25Mg", "quadrupole_coupling_size_MHz": 4.96, "highest_NQR_line_MHz": 1.36}, "Mg3": {"Vzz_1e21_V_per_m2": 1.61, "asymmetry": 0.12, "Vzz_axis": "towards a neighbouring H", "isotope": "25Mg", "quadrupole_coupling_size_MHz": 7.77, "highest_NQR_line_MHz": 2.32}, "H1": {"Vzz_1e21_V_per_m2": 0.4, "asymmetry": 0.11, "isotope": "2H", "quadrupole_coupling_size_MHz": 0.027, "highest_NQR_line_MHz": 0.021}, "H2": {"Vzz_1e21_V_per_m2": -0.25, "asymmetry": 0.46, "isotope": "2H", "quadrupole_coupling_size_MHz": 0.017, "highest_NQR_line_MHz": 0.015}, "H3": {"Vzz_1e21_V_per_m2": -0.23, "asymmetry": 0.79, "isotope": "2H", "quadrupole_coupling_size_MHz": 0.016, "highest_NQR_line_MHz": 0.015}, "H4": {"Vzz_1e21_V_per_m2": 0.28, "asymmetry": 0.1, "isotope": "2H", "quadrupole_coupling_size_MHz": 0.019, "highest_NQR_line_MHz": 0.015}, "H5": {"Vzz_1e21_V_per_m2": 0.36, "asymmetry": 0.19, "isotope": "2H", "quadrupole_coupling_size_MHz": 0.025, "highest_NQR_line_MHz": 0.02}, "H6": {"Vzz_1e21_V_per_m2": -0.46, "asymmetry": 0.73, "isotope": "2H", "quadrupole_coupling_size_MHz": 0.032, "highest_NQR_line_MHz": 0.03}, "H7": {"Vzz_1e21_V_per_m2": 0.44, "asymmetry": 0.38, "isotope": "2H", "quadrupole_coupling_size_MHz": 0.031, "highest_NQR_line_MHz": 0.026}, "H8": {"Vzz_1e21_V_per_m2": 0.38, "asymmetry": 0.13, "isotope": "2H", "quadrupole_coupling_size_MHz": 0.026, "highest_NQR_line_MHz": 0.02}}}, "structure": {"cell": {"a": 18.17, "b": 5.933, "c": 8.066, "beta": 111.96}, "sites": [["Ra", "4i", 0.114, 0, 0.7249], ["Ra", "4i", 0.2128, 0, 0.303], ["Mg", "4g", 0, 0.2475, 0], ["Mg", "4i", 0.3272, 0, 0.9908], ["Mg", "4i", 0.4281, 0, 0.5573], ["H", "4e", 0.25, 0.25, 0], ["H", "4h", 0, 0.2876, 0.5], ["H", "4i", 0.0244, 0, 0.1743], ["H", "4i", 0.2694, 0, 0.7349], ["H", "4i", 0.3649, 0, 0.2514], ["H", "4i", 0.4766, 0, 0.8235], ["H", "8j", 0.108, 0.2471, 0.0149], ["H", "8j", 0.1479, 0.2678, 0.4836]], "relaxed_in": "r²SCAN", "starting_structure": "a guess, made by putting other elements into another crystal's structure, with its cell estimated from like compounds, by learned potentials and a fit to DFT's volumes"}, "ground_state": {"method": "r²SCAN", "program": "dft", "energy_above_hull_meV_per_atom": 0, "magnetic_order": "none"}, "notes_on_the_results": {"notes": ["Where the asymmetry is near 1, Vzz's sign and axis say little."]}, "run_times": {"this_property": ["r²SCAN single point with electric field gradients (30 atoms, 120 k-points): 14 s on 16 vCPUs (Intel Xeon)."]}}